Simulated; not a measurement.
{"formula": "KSO3Cl", "space_group": "Pnma", "property": "spin–orbit splittings at the band edges", "method": {"name": "r²SCAN with spin–orbit coupling", "program": "dft", "known_error": "In our tests on 11 semiconductors with no atom heavier than tellurium, r²SCAN's split-off energies were typically 5% under the measured ones (in Carrier and Wei, arXiv:cond-mat/0403409), while its gaps are usually too narrow, and its spin splittings have had only one test against measurement (Sakano et al., arXiv:1205.3005)."}, "notes": ["The bands, and so the gap, were made self-consistent with spin–orbit coupling, with no atom moved.", "The crystal has an inversion, which with time reversal keeps every level twofold, so no band's spins are split.", "Coordinates of k are in the reciprocal axes of the conventional cell.", "The remaining notes are on the crystal's structure and ground state.", "The gap in r²SCAN is typically 20 to 30% too narrow, by our tests."], "values": {"r²SCAN_gap_without_the_coupling_eV": 4.85, "r²SCAN_gap_with_the_coupling_eV": 4.85, "valence_top_at": "near k = (0, 0, 0.33)", "conduction_bottom_at": "Γ", "valence_spin_splitting_meV": 0, "valence_spin_splitting_coefficient_α_eV_Å": 0, "conduction_spin_splitting_meV": 0, "conduction_spin_splitting_coefficient_α_eV_Å": 0}, "structure": {"cell": {"a": 8.935, "b": 6.131, "c": 7.896}, "sites": [["K", "4c", 0.1709, 0.25, 0.1212], ["S", "4c", 0.0361, 0.25, 0.699], ["Cl", "4c", 0.2238, 0.25, 0.5315], ["O", "4c", 0.4109, 0.25, 0.9151], ["O", "8d", 0.0593, 0.0514, 0.795]], "relaxed_in": "r²SCAN", "starting_structure": "a guess, made by putting other elements into another crystal's structure, and relaxing or resizing it with learned potentials"}, "ground_state": {"method": "r²SCAN", "program": "dft", "energy_above_hull_meV_per_atom": 0, "magnetic_order": "none"}, "notes_on_the_results": {"notes": ["Without the coupling, neither edge is a threefold level that lies clear of the other bands, so no split-off energy is given."]}, "run_times": {"this_property": ["r²SCAN+SOC single point with band energies (24 atoms, 24 k-points, with a search for the band edges over many further k-points): 24 s on 16 vCPUs (Intel Xeon)."]}}